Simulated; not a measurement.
{"formula": "KCrF6", "space_group": "R-3", "property": "orbital make-up of the electronic states", "method": {"name": "r²SCAN+U (U = 1 eV on Cr), with Löwdin's projections of the states", "program": "our DFT code", "known_error": "In our tests on eleven compounds of Cr to Ni, VASP's U, which acts on other orbitals than our DFT code's, gave the d states 1 to 9 points more of the valence edge, in one made the lowest empty state another band's, and moved the d states' centre up by up to 0.4 eV and the anion's p down by up to 0.6 in the five where those were compared, while another choice of orbitals often changes a share by 10 to 60% of itself."}, "notes": ["Our DFT code projects the states on free atoms' orbitals, made orthogonal by Löwdin's method, and our own script averages over energy, so counts and shares are approximate.", "A shell's centre is the mean energy of the middle 80% of its filled states, over all its element's atoms, and its marks are the means around their 10% and 90% points. Its count includes its share of the bonds, so a formally empty shell has one too.", "What a shell has below the lowest energy that is counted, as in the 2s bands of N, O and F, is left out, so its count can be short.", "Energies are from the valence-band top, and states are counted down to −12 eV, or −17 for K 3p. A shell may have gaps between its marks, so its centre is a mean and needn't be a level. Weight in a distant band can pull a mark far out, and the centre too.", "The U lowers the filled states of the shell that it acts on and raises the empty ones, so these figures depend on its size.", "The shares of the highest filled and the lowest empty state are means over any states that are degenerate with them. Those within 0.3 eV can differ, since a flatter band nearby can outweigh that state.", "The rest of the states lies in shells that aren't named, such as most elements' outer s, or in no orbital, as between the atoms. Most metals' empty p shells aren't projected on, so their neighbours' counts and shares take in part of that weight.", "The remaining notes are on the crystal's structure and ground state.", "In our tests on five chlorides and bromides, the gap in r²SCAN with a U was up to 1.5 eV too narrow. We have tested no fluoride, whose gap may be several eV too narrow.", "r²SCAN+U can choose the wrong magnetic order, or give one to a crystal that really has none."], "caution": "The crystal's structure or ground state is in some doubt; see the notes after the results.", "structure": {"cell": {"a": 7.3, "c": 7.15}, "sites": [["K", "3a", 0, 0, 0], ["Cr", "3b", 0, 0, 0.5], ["F", "18f", 0.0704, 0.2232, 0.6431]], "relaxed_in": "r²SCAN+U (U = 1 eV on Cr)", "starting_structure": "a calculated one from the Materials Project"}, "values": {"filled_shells": {"K 3p": {"electrons_per_atom": 6.0, "centre_eV": -10.0, "lower_mark_eV": -10.0, "upper_mark_eV": -10.0}, "Cr 3d": {"electrons_per_atom": 3.6, "centre_eV": -4.47, "lower_mark_eV": -5.3, "upper_mark_eV": -0.9}, "F 2p": {"electrons_per_atom": 5.5, "centre_eV": -2.87, "lower_mark_eV": -4.9, "upper_mark_eV": -1.5}}, "shares_within_0.3_eV_of_the_valence_band_top_percent": {"Cr 3d": 49, "F 2p": 47, "the rest": 4}, "shares_within_0.3_eV_of_the_conduction_band_bottom_percent": {"Cr 3d": 60, "F 2p": 35, "the rest": 5}, "shares_of_the_highest_filled_state_percent": {"F 2p": 48, "Cr 3d": 48, "the rest": 3}, "shares_of_the_lowest_empty_state_percent": {"Cr 3d": 61, "F 2p": 33, "the rest": 6}, "other_spins_edge_below_the_valence_band_top_eV": 1.36, "other_spins_edge_above_the_conduction_band_bottom_eV": 0.91, "top_and_bottom_have_opposite_spins": false}, "ground_state": {"method": "r²SCAN+U", "program": "our DFT code", "energy_above_hull_meV_per_atom": 0, "magnetic_order": "ferromagnetic", "kind_of_order_is_decided_in_this_method": false}, "notes_on_the_results": {"notes": ["The highest energy at which K 3p holds most of the states is −9.96 eV, and the next band begins 4.45 eV above that.", "The remaining notes are on the crystal's structure and ground state.", "The magnetic order is undecided, since the lowest states are too close to rank with confidence.", "The electrons with a U may settle in several states, and this is the lowest that a search found in this cell."]}, "run_times": {"this_property": ["Our DFT code, r²SCAN+U single point with density of states (8 atoms, 6×6×6 k-mesh, 12×12×12 k-mesh for the density of states, spin-polarised): 17 s on 16 vCPUs (AMD EPYC)."]}}